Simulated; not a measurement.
{"formula": "Ba2GeSe4", "space_group": "P2_1/m", "property": "spin–orbit splittings at the band edges", "method": {"name": "r²SCAN with spin–orbit coupling", "program": "dft", "known_error": "In our tests on 11 semiconductors with no atom heavier than tellurium, r²SCAN's split-off energies were typically 5% under the measured ones (in Carrier and Wei, arXiv:cond-mat/0403409), while its gaps are usually too narrow, and its spin splittings have had only one test against measurement (Sakano et al., arXiv:1205.3005)."}, "notes": ["The bands, and so the gap, were made self-consistent with spin–orbit coupling, with no atom moved.", "The crystal has an inversion, which with time reversal keeps every level twofold, so no band's spins are split.", "The remaining notes are on the crystal's structure and ground state.", "The gap in r²SCAN+rVV10 is typically 20 to 30% too narrow, by our tests."], "values": {"r²SCAN_gap_without_the_coupling_eV": 1.85, "r²SCAN_gap_with_the_coupling_eV": 1.79, "valence_top_at": "Γ", "conduction_bottom_at": "Γ", "valence_spin_splitting_meV": 0, "valence_spin_splitting_coefficient_α_eV_Å": 0, "conduction_spin_splitting_meV": 0, "conduction_spin_splitting_coefficient_α_eV_Å": 0}, "structure": {"cell": {"a": 7.001, "b": 7.081, "c": 9.173, "beta": 109.15}, "sites": [["Ba", "2e", 0.2135, 0.25, 0.0463], ["Ba", "2e", 0.2852, 0.25, 0.577], ["Ge", "2e", 0.7934, 0.25, 0.2111], ["Se", "2e", 0.5866, 0.25, 0.3681], ["Se", "2e", 0.6311, 0.25, 0.9409], ["Se", "4f", 0.0114, 0.5097, 0.2735]], "relaxed_in": "r²SCAN+rVV10", "starting_structure": "a measured one from the Crystallography Open Database"}, "ground_state": {"method": "r²SCAN+rVV10", "program": "dft", "energy_above_hull_meV_per_atom": 0, "magnetic_order": "none"}, "notes_on_the_results": {"notes": ["Without the coupling, neither edge is a threefold level that lies clear of the other bands, so no split-off energy is given."]}, "run_times": {"this_property": ["r²SCAN single point (14 atoms, 24 k-points): 10 s on 4 vCPUs (AMD EPYC).", "r²SCAN single point (14 atoms, 96 k-points): 13 s on 16 vCPUs (AMD EPYC).", "r²SCAN single point with band energies (14 atoms, 24 k-points, bands at 75 k-points): 16 s on 16 vCPUs (AMD EPYC).", "r²SCAN single point with band energies (14 atoms, 24 k-points, bands at 5 k-points): 8 s on 4 vCPUs (AMD EPYC).", "r²SCAN+SOC single point with band energies (14 atoms, 24 k-points, with a search for the band edges over many further k-points): 20 s on 16 vCPUs (AMD EPYC).", "Together these used 14 vCPU-minutes."]}}